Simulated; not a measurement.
{"formula": "ScCu2", "space_group": "I4/mmm", "property": "relaxed structure and ground state", "method": {"name": "PBEsol", "program": "VASP 6.6.1", "in_general": "The crystal is relaxed with density functional theory in VASP, a plane-wave PAW code, using PBEsol, a GGA functional, with spin. DFT starts from a learned potential's guess (PET-MAD or PET-OMat) where that lies near the starting structure, and from the starting structure too where the guess goes far. A few collinear magnetic orders are tried wherever a moment survives, and the relaxation keeps the starting symmetry unless such an order lowers it. All this is at 0 K, for perfectly ordered crystals, without zero-point energy, spin–orbit coupling, a Hubbard U or long-range dispersion forces. VASP gives the energies, forces and stresses, and our own optimiser moves the atoms and the cell, with the stress corrected for the finite cutoff."}, "values": {"volume_Å3_per_atom": 14.55, "density_g_per_cm3": 6.55, "formation_energy_eV_per_atom": -0.256, "band_gap_eV": 0.0, "magnetic_order": "none"}, "structure": {"cell": {"a": 3.253, "c": 8.247}, "sites": [["Sc", "2a", 0, 0, 0], ["Cu", "4e", 0, 0, 0.3259]], "relaxed_in": "PBEsol", "starting_structure": "a calculated one from the Materials Project", "before_relaxation": {"space_group": "I4/mmm", "cell": {"a": 3.276, "c": 8.326}, "sites": [["Sc", "2a", 0, 0, 0], ["Cu", "4e", 0, 0, 0.3262]]}}, "notes_on_the_results": {"notes": ["Relaxed ScCu₂: space group I4/mmm, 3 atoms in the primitive cell, 14.55 Å³ per atom, 6.55 g/cm³", "Neighbours: Sc has 10 Cu (2 at 2.69 and 8 at 2.71 Å) and 4 Sc at 3.25 Å. Cu has 5 Cu (4 at 2.62 and 1 at 2.87 Å) and 5 Sc (1 at 2.69 and 4 at 2.71 Å).", "Formation energy: −0.256 eV per atom, from hcp Sc (space group P6_3/mmc) and fcc Cu (space group Fm-3m).", "Magnetism: no moments. No lower state came from starting with parallel spins.", "Band gap (PBEsol): none, so it is a metal. The density of states at the Fermi level, averaged over about 0.1 eV, is 0.39 per eV per atom."]}, "run_times": {"this_calculation": ["VASP, PBEsol single point, 3 runs (3 atoms, light settings): from 10 s (512 k-points) to 18 s (128 k-points, spin-polarised) on 16 vCPUs (Intel Xeon), summing to 45 s.", "The learned potential PET-OMat, finite-difference Hessian to precondition DFT's relaxation, 2 runs (3 atoms): 10 to 13 s each on 4 vCPUs.", "VASP, PBEsol relaxation, 2 runs (3 atoms, 3 steps): 24 s (512 k-points) and 64 s (3,087 k-points) on 16 vCPUs (Intel Xeon).", "VASP, PBEsol single point with band energies (3 atoms, 972 k-points, bands at 284 k-points): 20 s on 16 vCPUs (Intel Xeon).", "Together these used 42 vCPU-minutes."]}}